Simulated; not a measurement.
{"formula": "SrSnTe2", "space_group": "P4/mmm", "property": "Bader charges", "method": {"name": "r²SCAN+rVV10, with Bader's analysis of the density", "program": "our DFT code", "known_error": "In our tests on over 100 crystals, our DFT code's and VASP's mean charges of an element differed by 0.01 e in the median, and by about 0.3 e at most, in perchlorates, where our DFT code's match a calculation with all the electrons."}, "notes": ["Sites are numbered by element in the order of the structure's list, and are given only where an element's atoms differ by 0.05 e or more.", "A Bader charge is not an oxidation state: in a salt it's usually smaller, and in an alloy it also counts how the atoms share the space.", "Our own script averages the atoms' charges, and gives any maximum of the density on a bond between two like atoms of a non-metal or metalloid to those atoms.", "The values leave out spin–orbit coupling.", "The remaining notes are on the crystal's structure and ground state.", "The ground state's two gaps alone don't show whether spin–orbit coupling has inverted the bands.", "Without spin–orbit coupling, a narrow gap in r²SCAN+rVV10 of a compound of Sb, Te, Hg or Tl can be too wide as well as too narrow.", "With spin–orbit coupling a gap in r²SCAN+rVV10 is usually too narrow, unless the bands are inverted, so it needn't be nearer the real one than the gap without."], "values": {"mean_charges_e": {"Sr": 1.46, "Sn": 0.71, "Te": -1.09}, "charges_of_unlike_sites_e": {"Te1": -0.96, "Te2": -1.21}, "mean_basin_volumes_Å3": {"Sr": 19.8, "Sn": 27.7, "Te": 45.4}}, "structure": {"cell": {"a": 4.605, "c": 6.525}, "sites": [["Sr", "1a", 0, 0, 0], ["Sn", "1d", 0.5, 0.5, 0.5], ["Te", "1b", 0, 0, 0.5], ["Te", "1c", 0.5, 0.5, 0]], "relaxed_in": "r²SCAN+rVV10", "starting_structure": "a calculated one from the Open Quantum Materials Database"}, "ground_state": {"method": "r²SCAN+rVV10", "program": "our DFT code", "energy_above_hull_meV_per_atom": 32, "magnetic_order": "none"}, "run_times": {"this_property": ["Our DFT code, r²SCAN+rVV10 single point with Bader charges (4 atoms, 256 k-points): 9 s on 4 vCPUs (AMD EPYC)."]}}